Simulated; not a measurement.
{"formula": "Tl2PuBr2Cl4", "space_group": "C2/m", "property": "band gap", "method": {"name": "HSE06, without phonons or spin–orbit coupling", "program": "dft", "known_error": "We have no test on such magnets, and in our tests on four magnetic dioxides of actinides HSE06 missed the measured gap by 0.3 eV on average."}, "notes": ["The least direct gap is taken within one spin.", "Spin–orbit coupling, which is left out, splits a partly filled f shell, and may change this gap markedly.", "Coordinates of k are in the reciprocal axes of the conventional cell.", "The remaining notes are on the crystal's structure and ground state.", "A partly filled 5f shell has several states in r²SCAN, and a calculation can end in one that is up to 0.1 eV per atom above the lowest, with another gap and another ranking of the magnetic orders.", "r²SCAN puts the filled 5f levels of plutonium too high and the empty ones too low, so the real gap may be much wider than r²SCAN's, as it was by 1.5 to 2 eV in our tests of three dioxides.", "r²SCAN+rVV10 can choose the wrong magnetic order, or give one to a crystal that really has none."], "caution": "The crystal's structure or ground state is in some doubt; see the notes after the results.", "values": {"band_gap_eV": 2.15, "gap_type": "indirect", "valence_top_at": "zone-boundary point k = (0.5, 0.5, −0.5)", "conduction_bottom_at": "zone-boundary point k = (1, 0, −0.5)", "least_direct_gap_eV": 2.25, "least_direct_gap_at": "zone-boundary point k = (0.5, 0.5, −0.5)", "band_gap_with_spin_orbit_eV": null}, "structure": {"cell": {"a": 13.249, "b": 7.069, "c": 7.339, "beta": 126.68}, "sites": [["Tl", "4i", 0.2353, 0, 0.7668], ["Pu", "2a", 0, 0, 0], ["Br", "4i", 0.2565, 0, 0.3311], ["Cl", "8j", 0.0386, 0.2504, 0.7901]], "relaxed_in": "r²SCAN+rVV10", "starting_structure": "a calculated one from the Alexandria database"}, "ground_state": {"method": "r²SCAN+rVV10", "program": "dft", "energy_above_hull_meV_per_atom": 16, "band_gap_eV": 1.03, "band_gap_with_spin_orbit_eV": 1.0, "magnetic_order": "ferromagnetic", "kind_of_order_is_decided_in_this_method": false}, "notes_on_the_results": {"notes": ["Both edges belong to the majority spin.", "HSE06 with spin–orbit coupling isn't set up here for magnets. The change that the coupling makes in r²SCAN+rVV10 would leave a gap of 2.12 eV, but what it does to this partly filled shell there needn't hold in HSE06.", "The remaining notes are on the crystal's structure and ground state.", "The ground state's moments on plutonium are the spins alone, without the orbital moments that spin–orbit coupling brings. The real moments on plutonium, and their order, may be quite different, or they may vanish.", "The magnetic order is undecided, since the lowest states are too close to rank with confidence. The spins lie 7.1 Å or more apart and hardly couple, so they would be paramagnetic at all but the lowest temperatures.", "The gap depends on the order: in r²SCAN+rVV10 and on the same k-points, another state, with opposed spins and no net moment, has a gap that is 0.06 eV wider."]}, "run_times": {"this_property": ["HSE06 single point with band energies, 2 runs (9 atoms, 3×3×3 k-mesh, bands at 6 k-points, spin-polarised): 4.2 to 4.3 min each on 16 vCPUs (Intel Xeon).", "PBEsol+U single point, 2 runs (9 atoms, 2×2×2 k-mesh, spin-polarised): 13 to 15 s each on 4 vCPUs (Intel Xeon).", "PBEsol+U search for the lowest filling of the orbitals (9 atoms, 2×2×2 k-mesh, spin-polarised, light settings): 96 s on 4 vCPUs (Intel Xeon).", "Together these used 2.4 vCPU-hours."]}}